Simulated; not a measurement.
{"formula": "Y4Sn2Ge", "space_group": "C2/m", "property": "magnetic ground state among collinear orders", "method": {"name": "r²SCAN", "program": "dft", "known_error": "On metals with no moment on V to Ni or in an f shell in our tests, it told rightly whether a magnet has a net moment or is an antiferromagnet in 4 of 7, gave moments to 7 of 18 that have no magnetic order, and made weak magnets' moments several times too large. Its competing phases and elements may have used any of our builds. Put on one zero, their energies agreed within 0.13 meV per atom in nine of ten, but about one magnetic run in fifty ended in another state."}, "notes": ["The moments are spins alone, and a site's is that within a sphere whose radius is about 0.4 of its atom's shortest bond.", "A label such as Y1 counts that element's sites, in the structure's order.", "The values with spin–orbit coupling rest on a further run, with no atom moved and the spins started along c. All the others leave it out.", "The polarisation is averaged over about 0.1 eV."], "caution": "Some of these results are doubtful; see the notes after them.", "values": {"magnetic_order": "ferromagnetic", "kind_of_order_is_decided_in_this_method": false, "net_moment_μB_per_formula_unit": 1.69, "magnetisation_T": 0.1, "site_moments_μB": {"Y1": 0.15, "Y2": 0.15, "Sn": -0.03, "Ge": -0.06}, "spin_polarisation_at_fermi_level_percent": 10, "with_spin_orbit": {"sizes_of_spin_moments_μB": {"Y": 0.15}, "net_spin_moment_μB_per_formula_unit": 1.73}, "without_it_on_the_same_k_points": {"sizes_of_spin_moments_μB": {"Y": 0.15}, "net_spin_moment_μB_per_formula_unit": 1.73}, "list_of_orders": [{"order": "parallel spins", "energy_meV_per_magnetic_atom": 0}, {"order": "no moments", "energy_meV_per_magnetic_atom": 17.3}]}, "structure": {"cell": {"a": 11.536, "b": 4.563, "c": 8.657, "beta": 121.57}, "sites": [["Y", "4i", 0.0842, 0, 0.3718], ["Y", "4i", 0.3242, 0, 0.924], ["Sn", "4i", 0.3579, 0, 0.3364], ["Ge", "2a", 0, 0, 0]], "relaxed_in": "r²SCAN", "starting_structure": "a calculated one from the Alexandria database"}, "ground_state": {"method": "r²SCAN", "program": "dft", "energy_above_hull_meV_per_atom": 94}, "notes_on_the_results": {"notes": ["A rougher run with slight opposed spins ended close enough in energy to parallel spins that those may not be the lowest, so the kind of order isn't decided.", "By their coarse meshes of k-points, the list's energies can be several meV off.", "DFT often gives a metal weak moments that the real one lacks, so this one's may not be real.", "This is the lowest state found from 14 collinear starts. The list's distances and energies, per Y, are from rougher runs with fewer k-points, on the structure relaxed from parallel spins. With the two compared states relaxed and with the full k-points, the best other state lies 14.5 meV per Y higher. One rougher run, whose opposed spins are slight within the atomic spheres, ended 6.4 meV per Y above parallel spins, and isn't counted among the other states. So parallel spins may lead by less or not at all."]}}